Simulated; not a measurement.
{"formula": "Co2ScSnO6", "space_group": "R3", "property": "dielectric response", "method": {"name": "r²SCAN+U (U = 2.3 eV on Co) finite displacements for the vibrations and the Born charges, by forces and Berry phases, and HSE06 perturbation theory for the electronic permittivity, at 0 K, in its magnetic order", "program": "dft", "known_error": "In our tests of this method on magnetic insulators in which HSE06 gave a value, most of them with a U, the electronic permittivity was typically 5% from the measured one (12 crystals, whose mean errors reached 10%), and the static one typically 7% (15, many measured at room temperature, whose mean errors reached 21%)."}, "notes": ["Perturbation theory here doesn't take r²SCAN with spin, so the electronic permittivity is HSE06's, on the same structure.", "The indices and the reflectance, at normal incidence, hold well below the gap and above the vibrations, and the polarisability is by Clausius and Mossotti's relation. A single permittivity is a mean over directions, and the single index and the reflectance follow from the mean electronic permittivity. The principal indices are listed lowest first, and the birefringence is their spread.", "Tensors have x along a and y in the plane of a and b, and a Born tensor is that of the atom at its site's listed position, with a row for each direction of the field. An element's sites are numbered in the structure's order.", "The listed frequencies are harmonic, at Γ and transverse, with each degenerate set given once. Stability away from Γ wasn't calculated.", "The static permittivity is for a cell that keeps its shape, so it leaves out any part from a piezoelectric strain.", "The values leave out spin–orbit coupling.", "The remaining notes are on the crystal's structure and ground state.", "In our tests on oxides, the gap in r²SCAN with a U missed measured ones by 0.5 eV on average, and was about as often too wide as too narrow.", "r²SCAN+U can choose the wrong magnetic order, or give one to a crystal that really has none."], "structure": {"cell": {"a": 5.152, "c": 13.982}, "sites": [["Co", "3a", 0, 0, 0], ["Co", "3a", 0, 0, 0.4823], ["Sc", "3a", 0, 0, 0.2022], ["Sn", "3a", 0, 0, 0.691], ["O", "9b", -0.0005, 0.2922, 0.0882], ["O", "9b", 0.0069, 0.6392, 0.262]], "relaxed_in": "r²SCAN+U (U = 2.3 eV on Co)", "starting_structure": "a calculated one from the Alexandria database"}, "values": {"static_permittivity": 12.6, "electronic_permittivity": 4.73, "ionic_permittivity": 7.89, "refractive_index": 2.17, "principal_refractive_indices": [2.132, 2.195, 2.195], "birefringence": 0.063, "reflectance_below_the_gap": 0.137, "electronic_polarisability_Å3_per_formula_unit": 14.2, "static_permittivity_tensor": [[11.9, 0, 0], [0, 11.9, 0], [0, 0, 14.0]], "electronic_permittivity_tensor": [[4.82, 0, 0], [0, 4.82, 0], [0, 0, 4.55]], "born_charges_e": [{"site": "Co1", "mean": 2.43, "tensor": [[2.53, 0.08, 0], [-0.08, 2.53, 0], [0, 0, 2.24]]}, {"site": "Co2", "mean": 2.25, "tensor": [[2.16, -0.13, 0], [0.13, 2.16, 0], [0, 0, 2.44]]}, {"site": "Sc", "mean": 4.06, "tensor": [[3.96, 0.08, 0], [-0.08, 3.96, 0], [0, 0, 4.26]]}, {"site": "Sn", "mean": 4.18, "tensor": [[4.52, 0.21, 0], [-0.21, 4.52, 0], [0, 0, 3.5]]}, {"site": "O1", "mean": -2.12, "tensor": [[-1.98, 0.39, -0.26], [0.38, -2.28, -0.29], [-0.35, -0.29, -2.09]]}, {"site": "O2", "mean": -2.19, "tensor": [[-2.21, -0.11, 0.05], [0.06, -2.3, 0.71], [-0.06, 0.93, -2.05]]}], "infrared_active_frequencies_cm-1": [165, 212, 223, 256, 279, 294, 339, 369, 404, 416, 447, 492, 506, 537, 538, 574, 626, 675], "permittivity_that_each_adds": [0.81, 0.0, 0.16, 0.88, 0.81, 1.24, 0.43, 0.32, 0.08, 0.05, 0.08, 1.67, 0.44, 0.44, 0.36, 0.03, 0.1, 0.0], "other_optical_frequencies_cm-1": [], "highest_polar_longitudinal_frequency_cm-1": 702}, "ground_state": {"method": "r²SCAN+U", "program": "dft", "energy_above_hull_meV_per_atom": 65, "magnetic_order": "ferromagnetic"}, "notes_on_the_results": {"notes": ["Of the 7.89 that the ions add to the mean permittivity, 1.67 comes from the vibration at 492 cm⁻¹ (kinetic energy 80% O and 18% Co), 1.24 from that at 294 cm⁻¹ (63% Sc and 27% O) and 0.88 from that at 256 cm⁻¹ (47% Sc, 22% Co, 19% O and 12% Sn). The lowest vibration that adds 0.1 or more is at 165 cm⁻¹ (63% Co, 16% O, 11% Sc and 10% Sn), and adds 0.81. The polar vibrations' mean frequency, weighted by what each adds and taken over inverse squares, is 296 cm⁻¹.", "The lowest optical vibration's kinetic energy is 63% Co, 16% O, 11% Sc and 10% Sn, and the highest one's 100% O.", "For comparison, the crystal was relaxed again and calculated wholly in PBEsol, with a U of 3.32 eV on Co. Its volume there is 1.2% smaller. Its gap on the k-mesh is then 2.14 eV. That gives a mean electronic permittivity of 6.00 and a static one of 14.2, with the lowest vibration at 160 cm⁻¹. That relaxation, and any run in PBEsol with phonons or Berry phases, count in this record's times, but not in its values."]}, "run_times": {"this_property": ["r²SCAN+U finite-difference Γ-point phonons with their ground state (10 atoms, 162 k-points, spin-polarised): 15 min on 16 vCPUs (Intel Xeon).", "r²SCAN+U single point with Berry-phase polarisation (10 atoms, 6×6×6 k-mesh, spin-polarised): 33 s on 4 vCPUs (Intel Xeon).", "r²SCAN+U single point with Berry-phase polarisation, 20 runs (10 atoms, 6×6×6 k-mesh, spin-polarised): 11 to 41 s each on 16 vCPUs, summing to 9.1 min.", "HSE06 single point (10 atoms, 50 k-points, spin-polarised): 65 s on 16 vCPUs (Intel Xeon).", "HSE06 DFPT permittivity and Born charges with their ground state (10 atoms, 50 k-points, further k-points of its own for the field's response, spin-polarised): 4.1 min on 16 vCPUs (Intel Xeon).", "PBEsol+U single point, 5 runs (10 atoms, spin-polarised): from 10 s (4×4×4 k-mesh, light settings) to 43 s (432 k-points) on 4 vCPUs (Intel Xeon), summing to 93 s.", "PBEsol+U search for the lowest filling of the orbitals, 2 runs (10 atoms, 3×3×3 k-mesh, spin-polarised, light settings): 8 to 41 s each on 4 vCPUs (Intel Xeon).", "PBEsol+U relaxation (10 atoms, 98 k-points, spin-polarised, 7 steps): 33 s on 4 vCPUs (Intel Xeon).", "PBEsol+U single point with band energies (10 atoms, 432 k-points, bands at 93 k-points, spin-polarised): 12 s on 16 vCPUs (Intel Xeon).", "PBEsol+U single point with band energies, 2 runs (10 atoms, 432 k-points, spin-polarised): 33 s (bands at 30 k-points) and 45 s (bands at 60 k-points) on 4 vCPUs (Intel Xeon).", "PBEsol+U DFPT Γ-point phonons, permittivity and Born charges with their ground state (10 atoms, 162 k-points, 648-point k-mesh for the field's response in a reduced basis, 1,944-point k-mesh for the sum of the electric susceptibility, spin-polarised): 9.8 min on 16 vCPUs (Intel Xeon).", "Together these used 11 vCPU-hours."]}}